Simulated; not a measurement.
{"formula": "Ag6Se2S", "space_group": "P4_2/mnm", "property": "refractive index and optical absorption", "method": {"name": "r²SCAN by independent particles, moved to HSE06's gap, without excitons, local fields, phonons or spin–orbit coupling", "program": "dft", "known_error": "In our tests on 54 crystals with direct gaps over 1.2 eV, it missed the refractive index measured below the gap by 3% on average, while Abbe numbers were about a quarter too high, and absorption near the edge was often only half the measured."}, "notes": ["The onsets share the error of HSE06's gap. In our tests on 80 compounds of Cu or Ag, HSE06 missed the measured gap by 0.35 eV on average, and was usually too narrow.", "Coordinates of k are in the reciprocal axes of the conventional cell.", "The remaining notes are on the crystal's structure and ground state.", "r²SCAN puts Cu's and Ag's filled d levels too high, so such a compound's gap is typically 0.6 to 1.1 eV too narrow, and can close."], "caution": "The crystal's structure or ground state is in some doubt; see the notes after the results.", "structure": {"cell": {"a": 5.789, "c": 12.507}, "sites": [["Ag", "4f", 0.3261, 0.3261, 0], ["Ag", "8j", 0.2684, 0.2684, 0.3795], ["Se", "4e", 0, 0, 0.2903], ["S", "2a", 0, 0, 0]], "relaxed_in": "r²SCAN", "starting_structure": "a calculated one from the Alexandria database"}, "values": {"refractive_index_at_long_wavelengths": 3.08, "electronic_permittivity": 9.49, "refractive_index_at_589_nm": 3.56, "refractive_index_at_589_nm_by_polarisation": {"across c": 3.54, "along c": 3.8}, "birefringence_at_long_wavelengths": 0.762, "birefringence_at_589_nm": 0.263, "abbe_number": null, "onset_of_direct_absorption_at_1_per_μm_eV": 1.31, "onset_above_band_gap_eV": 0.42, "onset_of_direct_absorption_at_10_per_μm_eV": 1.83, "direct_absorption_at_589_nm_per_μm": 19, "efficiency_of_an_ideal_solar_cell_0.5_μm_thick_by_direct_absorption_percent": 19.4}, "ground_state": {"method": "r²SCAN", "program": "dft", "energy_above_hull_meV_per_atom": 92, "magnetic_order": "none"}, "notes_on_the_results": {"notes": ["Every transition is moved up by 0.48 eV, which makes the least direct gap 1.31 eV, as in HSE06. The band gap in HSE06 is 0.90 eV, and without phonons nothing is absorbed between the two.", "The transition across r²SCAN's least direct gap, at a point near k = (0.05, 0, 0), is weak: its Kane energy 2|p|²/m is 1.00 eV, as a mean over polarisations (0.00 across c and 3.0 along c). The first transition at that point whose mean Kane energy is 1 eV or more lies 0.24 eV higher.", "Some polarisation reaches 1 per μm at 1.31 eV, and at 1.56 eV all of them do, a spread of 0.25 eV. By axis, it is first reached at 1.56 eV across c and 1.31 eV along c.", "Up to 8 eV, the mean ε₂, smoothed by 0.1 eV, has peaks of 9.4 at 2.4 eV, 9.3 at 2.9 eV, 9.7 at 3.8 eV and 6.5 at 5.9 eV.", "Light of 589 nm lies above the direct gap, so the index there is the real part of a complex one, which we haven't tested and which can change fast with the wavelength. The mean index doesn't rise from 656 nm to 486, where it is 3.93 and 3.06, so it has no Abbe number.", "Sunlight (AM1.5G) offers 52.1 mA/cm² above the band gap of 0.90 eV, of which a film 500 nm thick on a mirror, with no reflection at its front, absorbs 35.1 by direct transitions. With only the radiative loss of a perfect absorber with that gap, a film's efficiency would be 19.4%. With so indirect a gap a real film also absorbs with a phonon's help, as silicon does, and could be far more efficient.", "The remaining notes are on the crystal's structure and ground state.", "Another structure of this formula, one from Alexandria in space group C2/c, lies 42 meV per atom below the crystal."]}, "run_times": {"this_property": ["HSE06 single point with band energies (18 atoms, 75 k-points, bands at 8 k-points): 35 s on 32 vCPUs (AMD EPYC).", "HSE06 single point (18 atoms, 75 k-points): 72 s on 16 vCPUs (Intel Xeon).", "r²SCAN single point with independent-particle optics (18 atoms, 72 k-points, 230 bands, k·p interpolation between the k-points): 70 s on 4 vCPUs (AMD EPYC).", "r²SCAN single point with independent-particle optics (18 atoms, 72 k-points, 1 k-point for the optics, 27 empty bands): 26 s on 4 vCPUs (AMD EPYC).", "Together these used 44 vCPU-minutes."]}}